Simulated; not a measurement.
{"formula": "WSe2", "space_group": "P6_3/mmc", "property": "the optical frequencies, with the atoms that move in each", "method": {"name": "lattice dynamics at Γ, starting from the crystal as relaxed in vdW-DF2", "program": "VASP 6.6.1", "run_in": "vdW-DF2", "as_run": ["VASP calculated the vibrations at Γ from displacements in vdW-DF2, for the relaxed crystal."], "in_general": "The harmonic frequencies at the zone centre of the primitive cell are calculated in the ground state's own method and magnetic order, for a metal or an insulator. They leave out the longitudinal shift, anharmonicity and the rest of the zone, so they can't show that a crystal is stable. Against 15 or more crystals' measurements, r²SCAN's and HSE06's highest frequency was typically 2 or 3% off, more if soft. Our DFT code gives the force constants, or VASP the forces on displaced atoms, from which our own scripts take them. The scripts impose the crystal's symmetry and the acoustic sum rule, and find the modes."}, "notes": ["VASP calculated the vibrations at Γ from displacements in vdW-DF2, for the relaxed crystal."], "caution": "Some of these results are doubtful; see the notes after them.", "values": {"lowest_optical_vibration_at_Γ_in_cm⁻¹": 15, "highest_vibration_at_Γ_without_the_longitudinal_shift_in_cm⁻¹": 273}, "structure": {"cell": {"a": 3.44, "c": 13.726}, "sites": [["W", "2c", "1/3", "2/3", 0.25], ["Se", "4f", "1/3", "2/3", 0.6261]], "relaxed_in": "vdW-DF2", "starting_structure": "a measured one from the Crystallography Open Database"}, "notes_on_the_results": {"notes": ["Optical vibrations at Γ in cm⁻¹, each with the element that has the largest share of its kinetic energy: 15 (×2, 54% W), 33 (55% W), 153 (×2, 100% Se), 154 (×2, 100% Se), 215 (×2, 54% Se), 215 (×2, 54% Se), 223 (100% Se), 227 (100% Se), 271 (54% Se), 273 (55% Se). In a polar crystal these are the transverse frequencies.", "The lowest frequency is too near zero to tell whether the crystal would distort, since for such a vibration a real one under 20 cm⁻¹ can't be told from an imaginary one.", "Each element's frequency in cm⁻¹, if one of its atoms moved in every primitive cell, all in step, with the other atoms held, as a root mean square over sites and directions: W 160 and Se 177. That leaves out the forces between an atom and its own copies, the nearest 3.4 Å away, so an atom that moved alone could be far faster. The root mean square of all the frequencies at Γ, with the three acoustic ones as zero, is 172 cm⁻¹."], "on_the_method": {"caveats": ["The lowest frequency is too near zero to tell whether the crystal would distort, since for such a vibration a real one under 20 cm⁻¹ can't be told from an imaginary one."]}}, "run_times": {"this_calculation": ["VASP, vdW-DF2 forces in one displaced cell for Γ phonons, 8 runs (6 atoms): from 50 s (243 k-points) to 4.8 min (784 k-points) on 16 vCPUs, summing to 21 min."]}}